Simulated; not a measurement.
{"formula": "Cr4Si2O7Cl2", "space_group": "Pc", "property": "electric field gradients and quadrupole couplings", "method": {"name": "r²SCAN+U (U = 1 eV on Cr)", "program": "dft", "known_error": "In our tests on 74 crystals, none a known magnet or with a U, 83 quadrupole couplings lay typically 10% from the measured ones, but small ones can be far off, and in four salts with nearly degenerate d orbitals Fe's Mössbauer splittings were mostly 1.6 to 3 times too large."}, "notes": ["The gradients are for atoms at rest. Vzz is the tensor's principal value of largest size. A coupling is the size of eQVzz/h, for the isotope's tabulated quadrupole moment Q (Stone, IAEA, INDC(NDS)-0833, 2021). A site's number counts its element's sites in the structure's order.", "The gradients are those of the magnetic state, whose order, uneven filling of the orbitals or slight distortion can give a site a gradient or an asymmetry that the structure's symmetry forbids. Where it makes a site's atoms differ, the largest is given. An NQR line leaves out the hyperfine field of that order, which would split it.", "The remaining notes are on the crystal's structure and ground state.", "In our tests on oxides, the gap in r²SCAN with a U missed measured ones by 0.5 eV on average, and was about as often too wide as too narrow.", "r²SCAN+U can choose the wrong magnetic order, or give one to a crystal that really has none."], "caution": "Some of these results are doubtful; see the notes after them.", "structure": {"cell": {"a": 6.451, "b": 12.751, "c": 10.4, "beta": 92.67}, "sites": [["Cr", "2a", 0, 0.0364, 0], ["Cr", "2a", 0.0044, 0.2833, 0.4761], ["Cr", "2a", 0.3013, 0.0984, 0.3016], ["Cr", "2a", 0.3829, 0.13, 0.8031], ["Cr", "2a", 0.3477, 0.3591, 0.2814], ["Cr", "2a", 0.4056, 0.3723, 0.7859], ["Cr", "2a", 0.7275, 0.2322, 0.9733], ["Cr", "2a", 0.7399, 0.4591, 0.5887], ["Si", "2a", 0.2346, 0.2589, 0.0458], ["Si", "2a", 0.2463, 0.4951, 0.5275], ["Si", "2a", 0.511, 0.0037, 0.5454], ["Si", "2a", 0.5121, 0.2423, 0.536], ["O", "2a", 0.0289, 0.1962, -0.0014], ["O", "2a", 0.0391, 0.4285, 0.5493], ["O", "2a", 0.2051, 0.3839, 0.0787], ["O", "2a", 0.3063, 0.0246, 0.9457], ["O", "2a", 0.3123, 0.2759, 0.4422], ["O", "2a", 0.3193, 0.4966, 0.3801], ["O", "2a", 0.3313, 0.2185, 0.1835], ["O", "2a", 0.4059, 0.2539, 0.9331], ["O", "2a", 0.4555, -0.0044, 0.1945], ["O", "2a", 0.4344, 0.4546, 0.6244], ["O", "2a", 0.4536, 0.2425, 0.6848], ["O", "2a", 0.5621, 0.1214, 0.4957], ["O", "2a", 0.6975, 0.0751, 0.0134], ["O", "2a", 0.7089, 0.3148, 0.5084], ["Cl", "2a", 0.0081, 0.1118, 0.6647], ["Cl", "2a", 0.7386, 0.3669, 0.1847], ["Cl", "2a", 0.8107, 0.3864, 0.8536], ["Cl", "2a", 0.94, 0.1294, 0.3405]], "relaxed_in": "r²SCAN+U (U = 1 eV on Cr)", "starting_structure": "a calculated one from the Materials Project"}, "values": {"sites": {"Cr1": {"Vzz_1e21_V_per_m2": 4.02, "asymmetry": 0.67, "isotope": "53Cr", "quadrupole_coupling_size_MHz": 14.6, "highest_NQR_line_MHz": 7.83}, "Cr2": {"Vzz_1e21_V_per_m2": -0.96, "asymmetry": 0.64, "isotope": "53Cr", "quadrupole_coupling_size_MHz": 3.47, "highest_NQR_line_MHz": 1.85}, "Cr3": {"Vzz_1e21_V_per_m2": 5.08, "asymmetry": 0.32, "isotope": "53Cr", "quadrupole_coupling_size_MHz": 18.4, "highest_NQR_line_MHz": 9.38}, "Cr4": {"Vzz_1e21_V_per_m2": 1.3, "asymmetry": 0.3, "isotope": "53Cr", "quadrupole_coupling_size_MHz": 4.73, "highest_NQR_line_MHz": 2.4}, "Cr5": {"Vzz_1e21_V_per_m2": -2.83, "asymmetry": 0.53, "isotope": "53Cr", "quadrupole_coupling_size_MHz": 10.3, "highest_NQR_line_MHz": 5.36}, "Cr6": {"Vzz_1e21_V_per_m2": 2.57, "asymmetry": 0.09, "isotope": "53Cr", "quadrupole_coupling_size_MHz": 9.34, "highest_NQR_line_MHz": 4.68}, "Cr7": {"Vzz_1e21_V_per_m2": 2.62, "asymmetry": 0.94, "isotope": "53Cr", "quadrupole_coupling_size_MHz": 9.52, "highest_NQR_line_MHz": 5.41}, "Cr8": {"Vzz_1e21_V_per_m2": 1.39, "asymmetry": 0.41, "isotope": "53Cr", "quadrupole_coupling_size_MHz": 5.06, "highest_NQR_line_MHz": 2.6}, "Si1": {"Vzz_1e21_V_per_m2": 2.76, "asymmetry": 0.54}, "Si2": {"Vzz_1e21_V_per_m2": 3.08, "asymmetry": 0.35}, "Si3": {"Vzz_1e21_V_per_m2": 2.82, "asymmetry": 0.6}, "Si4": {"Vzz_1e21_V_per_m2": 2.26, "asymmetry": 0.61}, "O1": {"Vzz_1e21_V_per_m2": -6.25, "asymmetry": 0.82, "isotope": "17O", "quadrupole_coupling_size_MHz": 3.87, "highest_NQR_line_MHz": 1.05}, "O2": {"Vzz_1e21_V_per_m2": -5.42, "asymmetry": 0.8, "isotope": "17O", "quadrupole_coupling_size_MHz": 3.36, "highest_NQR_line_MHz": 0.918}, "O3": {"Vzz_1e21_V_per_m2": 7.75, "asymmetry": 0.67, "isotope": "17O", "quadrupole_coupling_size_MHz": 4.8, "highest_NQR_line_MHz": 1.34}, "O4": {"Vzz_1e21_V_per_m2": 3.85, "asymmetry": 0.8, "isotope": "17O", "quadrupole_coupling_size_MHz": 2.39, "highest_NQR_line_MHz": 0.652}, "O5": {"Vzz_1e21_V_per_m2": -5.24, "asymmetry": 0.84, "isotope": "17O", "quadrupole_coupling_size_MHz": 3.24, "highest_NQR_line_MHz": 0.88}, "O6": {"Vzz_1e21_V_per_m2": -5.92, "asymmetry": 0.62, "isotope": "17O", "quadrupole_coupling_size_MHz": 3.67, "highest_NQR_line_MHz": 1.03}, "O7": {"Vzz_1e21_V_per_m2": -5.71, "asymmetry": 0.66, "isotope": "17O", "quadrupole_coupling_size_MHz": 3.54, "highest_NQR_line_MHz": 0.99}, "O8": {"Vzz_1e21_V_per_m2": 3.74, "asymmetry": 0.36, "isotope": "17O", "quadrupole_coupling_size_MHz": 2.32, "highest_NQR_line_MHz": 0.679}, "O9": {"Vzz_1e21_V_per_m2": -5.73, "asymmetry": 0.99, "isotope": "17O", "quadrupole_coupling_size_MHz": 3.54, "highest_NQR_line_MHz": 0.939}, "O10": {"Vzz_1e21_V_per_m2": -5.9, "asymmetry": 0.68, "isotope": "17O", "quadrupole_coupling_size_MHz": 3.65, "highest_NQR_line_MHz": 1.02}, "O11": {"Vzz_1e21_V_per_m2": -5.58, "asymmetry": 0.84, "isotope": "17O", "quadrupole_coupling_size_MHz": 3.46, "highest_NQR_line_MHz": 0.938}, "O12": {"Vzz_1e21_V_per_m2": 8.01, "asymmetry": 0.28, "isotope": "17O", "quadrupole_coupling_size_MHz": 4.96, "highest_NQR_line_MHz": 1.46}, "O13": {"Vzz_1e21_V_per_m2": -5.98, "asymmetry": 0.74, "isotope": "17O", "quadrupole_coupling_size_MHz": 3.7, "highest_NQR_line_MHz": 1.02}, "O14": {"Vzz_1e21_V_per_m2": -5.11, "asymmetry": 0.93, "isotope": "17O", "quadrupole_coupling_size_MHz": 3.16, "highest_NQR_line_MHz": 0.846}, "Cl1": {"Vzz_1e21_V_per_m2": 5.01, "asymmetry": 0.65, "Vzz_axis": "towards a neighbouring Cr", "isotope": "35Cl", "quadrupole_coupling_size_MHz": 9.9, "highest_NQR_line_MHz": 5.29}, "Cl2": {"Vzz_1e21_V_per_m2": 4.23, "asymmetry": 0.6, "Vzz_axis": "at 14° to its shortest bond (to Cr)", "isotope": "35Cl", "quadrupole_coupling_size_MHz": 8.35, "highest_NQR_line_MHz": 4.42}, "Cl3": {"Vzz_1e21_V_per_m2": 6.14, "asymmetry": 0.57, "Vzz_axis": "towards a neighbouring Cr", "isotope": "35Cl", "quadrupole_coupling_size_MHz": 12.1, "highest_NQR_line_MHz": 6.39}, "Cl4": {"Vzz_1e21_V_per_m2": -3.81, "asymmetry": 0.82, "Vzz_axis": "at 81° to its shortest bond (to Cr)", "isotope": "35Cl", "quadrupole_coupling_size_MHz": 7.54, "highest_NQR_line_MHz": 4.17}}}, "ground_state": {"method": "r²SCAN+U", "program": "dft", "energy_above_hull_meV_per_atom": 53, "magnetic_order": "ferrimagnetic"}, "notes_on_the_results": {"notes": ["By Löwdin's projections, Cl1's p orbital along the axis of Vzz holds 1.83 electrons, and the two across it 1.90 each on average; Cl2's p orbital along the axis of Vzz holds 1.81 electrons, and the two across it 1.89 each on average; Cl3's p orbital along the axis of Vzz holds 1.79 electrons, and the two across it 1.90 each on average. These counts move charge from anions to cations, so they compare only between sites with like neighbours, and to about 0.03 electron. In our tests an imbalance of under 0.2 electron followed the gradient poorly.", "Where the asymmetry is near 1, Vzz's sign and axis say little.", "The remaining notes are on the crystal's structure and ground state.", "The lowest calculated mixture of competing phases rests on the fitted energy of Cr, with which that metal's compounds are usually off by 0.1 eV for each of its atoms, and seldom by over 0.3. Alloys and other metal-rich compounds of Cr are left out in r²SCAN+U, and one of them might lower the mixture.", "The electrons with a U may settle in several states, and this is the lowest that a search found in this cell."]}, "run_times": {"this_property": ["r²SCAN+U single point with electric field gradients (60 atoms, 48 k-points, spin-polarised): 5.9 min on 16 vCPUs (Intel Xeon).", "r²SCAN+U single point (60 atoms, 48 k-points, spin-polarised): 6.7 min on 16 vCPUs (Intel Xeon).", "Together these used 3.4 vCPU-hours."]}}